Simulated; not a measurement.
{"series": "A metal's adatom takes a ligand from the terrace and desorbs (the metal and its face: Nb on Nb(110); the element that it takes: Cl; its other ligands, which are O atoms: 0; the atoms of that element on the cell's terrace: 1)", "what_changes": "the atoms of that element that it already has", "about": "These values are gathered from the members' own records, and the series may have further members that aren't given here. A pair of members is compared in the methods that have both. The methods disagree on it if two put it in opposite orders, each by more than any stated margin, and it's otherwise too close to tell if one is within that margin. Signs are counted likewise. A percentage is null where the mean size is within the margin. Agreement between methods doesn't show that they're right.", "quantities": [{"quantity": "the barrier to the ligand's uptake, from the lowest earlier minimum, in eV", "methods_and_checks": ["Plane-wave PAW DFT on slabs in the DFT code, with no zero-point terms. A learned potential proposed the structures, r²SCAN+rVV10 converged them, and any other method is a single point on those. This sort of step hasn't been checked against measurements. In a related check of 14 measured bonds of H, O, Cl and I atoms to metals, r²SCAN+rVV10 overbound by a mean 12% (28% in the four with a halogen), where RPBE erred by 5%. RPBE has no dispersion term, so can put a state that dispersion binds, as it does a large adsorbed molecule, far too high. The methods' agreement is therefore also counted without it. Each member's path starts from just one arrangement. So a difference of several tenths of an eV, or as much as a barrier itself, may only reflect the side from which the ligand comes, or a missed path."], "members": [{"member": "0", "note": "Its own record lists a doubt. Its saddle is very loose, or another motion's. One of its adsorbed product's ligands still sits in a hollow of the terrace. The barrier's saddle is that of the approach across the terrace, with the new bond's atoms still 4.7 Å apart. The new bond forms over another saddle than the barrier's, which r²SCAN+rVV10 puts at +0.32 eV from the surface before the step.", "r²SCAN+rVV10": 0.37, "rev-vdW-DF2": 0.34, "RPBE": 0.32}, {"member": "1", "note": "Its own record lists a doubt. One of its adsorbed product's ligands still sits in a hollow of the terrace. ", "r²SCAN+rVV10": 0.5, "rev-vdW-DF2": 0.43, "RPBE": 0.38}, {"member": "2", "note": "Its own record lists a doubt. One of its adsorbed product's ligands still sits in a hollow of the terrace.", "r²SCAN+rVV10": 0.52, "rev-vdW-DF2": 0.46, "RPBE": 0.54}, {"member": "3", "note": "Its own record lists a doubt. The barrier counts from before a move of 1.8 Å to the path's start, whose own saddle wasn't located. Its path ends 0.20 eV above the lowest adsorbed product found. ", "r²SCAN+rVV10": 0.44, "rev-vdW-DF2": 0.39, "RPBE": 0.4}, {"member": "4", "note": "No path was found. It counts from a form of the surface 0.18 eV below the prepared one."}], "agreement": {"margin": 0.03, "all methods but RPBE": {"on_each_member's_sign": {"agree": 4, "disagree": 0}, "on_each_pair's_order": {"agree": 5, "disagree": 0, "too_close_to_tell": 1}}, "all methods": {"on_each_member's_sign": {"agree": 4, "disagree": 0}, "on_each_pair's_order": {"agree": 4, "disagree": 0, "too_close_to_tell": 2}}, "rev-vdW-DF2 against r²SCAN+rVV10": {"on_each_member's_sign": {"agree": 4, "disagree": 0}, "on_each_pair's_order": {"agree": 5, "disagree": 0, "too_close_to_tell": 1}, "mean_difference": -0.0525, "mean_absolute_difference_as_percent_of_the_mean_size": 11.5, "mean_absolute_difference_in_changes_between_members_as_percent_of_their_mean_size": 25.5}, "RPBE against r²SCAN+rVV10": {"on_each_member's_sign": {"agree": 4, "disagree": 0}, "on_each_pair's_order": {"agree": 4, "disagree": 0, "too_close_to_tell": 2}, "mean_difference": -0.0475, "mean_absolute_difference_as_percent_of_the_mean_size": 12.6, "mean_absolute_difference_in_changes_between_members_as_percent_of_their_mean_size": 84.3}}}, {"quantity": "the reaction energy of the ligand's uptake, to the lowest adsorbed product found, in eV", "methods_and_checks": ["Plane-wave PAW DFT on slabs in the DFT code, with no zero-point terms. A learned potential proposed the structures, r²SCAN+rVV10 converged them, and any other method is a single point on those. This sort of step hasn't been checked against measurements. In a related check of 14 measured bonds of H, O, Cl and I atoms to metals, r²SCAN+rVV10 overbound by a mean 12% (28% in the four with a halogen), where RPBE erred by 5%. RPBE has no dispersion term, so can put a state that dispersion binds, as it does a large adsorbed molecule, far too high. The methods' agreement is therefore also counted without it."], "members": [{"member": "0", "note": "Its own record lists a doubt. One of its adsorbed product's ligands still sits in a hollow of the terrace.", "r²SCAN+rVV10": 0.25, "rev-vdW-DF2": 0.2, "RPBE": 0.23}, {"member": "1", "note": "Its own record lists a doubt. One of its adsorbed product's ligands still sits in a hollow of the terrace.", "r²SCAN+rVV10": 0.1, "rev-vdW-DF2": 0.06, "RPBE": 0.06}, {"member": "2", "note": "Its own record lists a doubt. One of its adsorbed product's ligands still sits in a hollow of the terrace.", "r²SCAN+rVV10": 0.4, "rev-vdW-DF2": 0.36, "RPBE": 0.47}, {"member": "3", "note": "Its own record lists a doubt.", "r²SCAN+rVV10": 0.19, "rev-vdW-DF2": 0.16, "RPBE": 0.21}, {"member": "4", "note": "Its own record lists a doubt. It counts from a form of the surface 0.18 eV below the prepared one.", "r²SCAN+rVV10": 0.93, "rev-vdW-DF2": 0.8, "RPBE": 0.59}], "agreement": {"margin": 0.03, "all methods but RPBE": {"on_each_member's_sign": {"agree": 5, "disagree": 0}, "on_each_pair's_order": {"agree": 10, "disagree": 0}}, "all methods": {"on_each_member's_sign": {"agree": 5, "disagree": 0}, "on_each_pair's_order": {"agree": 9, "disagree": 0, "too_close_to_tell": 1}}, "rev-vdW-DF2 against r²SCAN+rVV10": {"on_each_member's_sign": {"agree": 5, "disagree": 0}, "on_each_pair's_order": {"agree": 10, "disagree": 0}, "mean_difference": -0.058, "mean_absolute_difference_as_percent_of_the_mean_size": 15.5, "mean_absolute_difference_in_changes_between_members_as_percent_of_their_mean_size": 11.2}, "RPBE against r²SCAN+rVV10": {"on_each_member's_sign": {"agree": 5, "disagree": 0}, "on_each_pair's_order": {"agree": 9, "disagree": 0, "too_close_to_tell": 1}, "mean_difference": -0.062, "mean_absolute_difference_as_percent_of_the_mean_size": 26.2, "mean_absolute_difference_in_changes_between_members_as_percent_of_their_mean_size": 47.1}}}, {"quantity": "the desorption energy of the lowest adsorbed product found, in eV", "methods_and_checks": ["Plane-wave PAW DFT on slabs in the DFT code, with no zero-point terms. A learned potential proposed the structures, r²SCAN+rVV10 converged them, and any other method is a single point on those. This sort of step hasn't been checked against measurements. In a related check of 14 measured bonds of H, O, Cl and I atoms to metals, r²SCAN+rVV10 overbound by a mean 12% (28% in the four with a halogen), where RPBE erred by 5%. RPBE has no dispersion term, so can put a state that dispersion binds, as it does a large adsorbed molecule, far too high. The methods' agreement is therefore also counted without it."], "members": [{"member": "0", "note": "Its own record lists a doubt. One of its adsorbed product's ligands still sits in a hollow of the terrace.", "r²SCAN+rVV10": 5.61, "rev-vdW-DF2": 5.83, "RPBE": 4.59}, {"member": "1", "note": "Its own record lists a doubt. One of its adsorbed product's ligands still sits in a hollow of the terrace.", "r²SCAN+rVV10": 5.46, "rev-vdW-DF2": 5.42, "RPBE": 3.88}, {"member": "2", "note": "Its own record lists a doubt. One of its adsorbed product's ligands still sits in a hollow of the terrace.", "r²SCAN+rVV10": 5.66, "rev-vdW-DF2": 5.32, "RPBE": 3.37}, {"member": "3", "note": "Its own record lists a doubt.", "r²SCAN+rVV10": 6.17, "rev-vdW-DF2": 5.55, "RPBE": 3.3}, {"member": "4", "note": "Its own record lists a doubt.", "r²SCAN+rVV10": 6.92, "rev-vdW-DF2": 6.04, "RPBE": 3.88}], "agreement": {"margin": 0.03, "all methods but RPBE": {"on_each_member's_sign": {"agree": 5, "disagree": 0}, "on_each_pair's_order": {"agree": 7, "disagree": 3}}, "all methods": {"on_each_member's_sign": {"agree": 5, "disagree": 0}, "on_each_pair's_order": {"agree": 3, "disagree": 6, "too_close_to_tell": 1}}, "rev-vdW-DF2 against r²SCAN+rVV10": {"on_each_member's_sign": {"agree": 5, "disagree": 0}, "on_each_pair's_order": {"agree": 7, "disagree": 3}, "mean_difference": -0.332, "mean_absolute_difference_as_percent_of_the_mean_size": 7.0, "mean_absolute_difference_in_changes_between_members_as_percent_of_their_mean_size": 79.9}, "RPBE against r²SCAN+rVV10": {"on_each_member's_sign": {"agree": 5, "disagree": 0}, "on_each_pair's_order": {"agree": 3, "disagree": 6, "too_close_to_tell": 1}, "mean_difference": -2.16, "mean_absolute_difference_as_percent_of_the_mean_size": 36.2, "mean_absolute_difference_in_changes_between_members_as_percent_of_their_mean_size": 153.2}}}, {"quantity": "the reaction energy, to the product in the gas, in eV", "methods_and_checks": ["Plane-wave PAW DFT on slabs in the DFT code, with no zero-point terms. A learned potential proposed the structures, r²SCAN+rVV10 converged them, and any other method is a single point on those. This sort of step hasn't been checked against measurements. In a related check of 14 measured bonds of H, O, Cl and I atoms to metals, r²SCAN+rVV10 overbound by a mean 12% (28% in the four with a halogen), where RPBE erred by 5%. RPBE has no dispersion term, so can put a state that dispersion binds, as it does a large adsorbed molecule, far too high. The methods' agreement is therefore also counted without it."], "members": [{"member": "0", "note": "Its own record lists a doubt. One of its adsorbed product's ligands still sits in a hollow of the terrace.", "r²SCAN+rVV10": 5.86, "rev-vdW-DF2": 6.03, "RPBE": 4.82}, {"member": "1", "note": "Its own record lists a doubt. One of its adsorbed product's ligands still sits in a hollow of the terrace.", "r²SCAN+rVV10": 5.56, "rev-vdW-DF2": 5.48, "RPBE": 3.95}, {"member": "2", "note": "Its own record lists a doubt. One of its adsorbed product's ligands still sits in a hollow of the terrace.", "r²SCAN+rVV10": 6.06, "rev-vdW-DF2": 5.69, "RPBE": 3.84}, {"member": "3", "note": "Its own record lists a doubt.", "r²SCAN+rVV10": 6.36, "rev-vdW-DF2": 5.71, "RPBE": 3.52}, {"member": "4", "note": "Its own record lists a doubt. It counts from a form of the surface 0.18 eV below the prepared one.", "r²SCAN+rVV10": 7.84, "rev-vdW-DF2": 6.84, "RPBE": 4.47}], "agreement": {"margin": 0.03, "all methods but RPBE": {"on_each_member's_sign": {"agree": 5, "disagree": 0}, "on_each_pair's_order": {"agree": 7, "disagree": 2, "too_close_to_tell": 1}}, "all methods": {"on_each_member's_sign": {"agree": 5, "disagree": 0}, "on_each_pair's_order": {"agree": 4, "disagree": 6}}, "rev-vdW-DF2 against r²SCAN+rVV10": {"on_each_member's_sign": {"agree": 5, "disagree": 0}, "on_each_pair's_order": {"agree": 7, "disagree": 2, "too_close_to_tell": 1}, "mean_difference": -0.386, "mean_absolute_difference_as_percent_of_the_mean_size": 7.2, "mean_absolute_difference_in_changes_between_members_as_percent_of_their_mean_size": 57.5}, "RPBE against r²SCAN+rVV10": {"on_each_member's_sign": {"agree": 5, "disagree": 0}, "on_each_pair's_order": {"agree": 4, "disagree": 6}, "mean_difference": -2.22, "mean_absolute_difference_as_percent_of_the_mean_size": 35.0, "mean_absolute_difference_in_changes_between_members_as_percent_of_their_mean_size": 116.4}}}]}